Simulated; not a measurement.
{"formula": "Li2YMnSe4", "space_group": "P2/m", "property": "plasma frequency and Fermi velocity", "method": {"name": "r²SCAN", "program": "The DFT code and BoltzTraP2 26.3.1", "known_error": "In our tests on 28 metals, its plasma frequencies missed the measured ones by 13% in the median and were mostly too high, most of all in the magnets Fe and FeSn, at 1.7 and 2.6 times the measured."}, "notes": ["BoltzTraP2 interpolated the bands from 2403 irreducible k-points. The sums over the Fermi surface are at 300 K, without spin–orbit coupling. The plasma frequency is Drude's, unscreened. All electrons are taken to have one mean free path λ, which isn't calculated. Correlations that make electrons heavier are left out.", "These are the figures of the magnetic order that is given, and can change much with that order.", "The remaining notes are on the crystal's structure and ground state.", "Without a U, r²SCAN can turn an insulating sulfide or selenide with moments into a metal, as r²SCAN did GaV₄S₈ in our tests, though most such metals had no gap in HSE06 either.", "r²SCAN can give a metal moments that are too large, or that the real one lacks, and can choose the wrong order."], "structure": {"cell": {"a": 6.73, "b": 3.922, "c": 6.776, "beta": 109.05}, "sites": [["Li", "1a", 0, 0, 0], ["Li", "1e", 0.5, 0.5, 0], ["Y", "1f", 0, 0.5, 0.5], ["Mn", "1g", 0.5, 0, 0.5], ["Se", "2m", 0.2695, 0, 0.7471], ["Se", "2n", 0.2706, 0.5, 0.2583]], "relaxed_in": "r²SCAN", "starting_structure": "a calculated one from the Alexandria database"}, "values": {"plasma_frequency_eV": 1.84, "rms_fermi_velocity_1e5_m_per_s": 3.52, "resistivity_times_mean_free_path_1e-16_ohm_m2": 53.7, "lowest_plasma_frequency_eV": 1.5, "highest_plasma_frequency_eV": 2.05, "resistivity_times_mean_free_path_along_best_axis_1e-16_ohm_m2": 42.2, "resistivity_times_mean_free_path_along_worst_axis_1e-16_ohm_m2": 79.5, "spin_polarisation_of_current_percent": 100}, "ground_state": {"method": "r²SCAN", "program": "dft", "energy_above_hull_meV_per_atom": 49, "magnetic_order": "ferromagnetic"}, "notes_on_the_results": {"notes": ["The plasma frequency is 2.05 eV along b, 1.93 at 2° from [101] and 1.50 at 2° from [10−1], with a root mean square of 1.84.", "The resistivity times λ is 42.2 × 10⁻¹⁶ Ω m² along b, 51.0 along [101] and 79.5 along [10−1], with a harmonic mean of 53.7.", "The mean plasma frequency is 1.84 eV for the majority spin and 0.00 eV for the minority spin, which add in squares. In these sums the two spins have 0.22 and 0.00 states per eV and atom. With one relaxation time, the current's spin polarisation is 100%, in favour of the majority spin."]}, "run_times": {"this_property": ["r²SCAN single point with band energies, 9 runs (8 atoms, 540 k-points, spin-polarised): from 23 s (bands at 801 k-points) to 69 s (bands at 320 k-points) on 16 vCPUs, summing to 6.9 min.", "BoltzTraP2, band interpolation and Boltzmann transport, 4 runs (8 atoms, 8 bands): from 4 s (330 irreducible k-points) to 49 s (2,403 irreducible k-points) on 4 vCPUs (AMD EPYC), summing to 64 s.", "Together these used 1.9 vCPU-hours."]}}